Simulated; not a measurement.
{"material": "amorphous Zr₀.₆Ta₀.₄O₂.₂ on GaAs", "family": "amorphous insulators on silicon, germanium and other cubic channels", "design": {"channel": "GaAs", "host": "Zr", "guest": "Ta", "share": 0.4, "nitrogen": 0}, "what": "one cell of amorphous Zr₀.₆Ta₀.₄O₂.₂", "formula": "Ta12Zr18O66", "method": "Quenched from the melt with the learned potential PET-MAD, which also gave the vibrations, and relaxed with its cell in r²SCAN (our DFT code). The gap with vibrations is from one snapshot, so its difference from the gap at rest is noisy. A gap is at Γ. It passes over one filled level for every 20 anions, and up to as many empty ones that are spread over fewer than ten atoms. The optical permittivity is from r²SCAN in VASP.", "check_against_measurements": {"summary": "This method failed its check, against internal photoemission from one group on 12 channels and photoemission from seven groups on silicon. Between channels, a change in the insulator's conduction edge over the channel's valence edge was 0.68 eV off (root mean square), where 0.5 was allowed and predicting no change gives 0.70. A change of insulator was 0.69 eV off for electrons, against 0.64, and 0.87 for holes, against 0.92. Without silica, both were about twice as far off as predicting no change. Against internal photoemission, the conduction edges of insulators other than silica lay 0.5 eV too low on silicon, on average, and 0.5 eV too high on germanium. Barriers for holes were 0.7 eV too high on average, and Al₂O₃'s and HfO₂'s on silicon 0.9 to 2.3 eV too high. Nine of the alloy channels weren't compared, SiGe among them. The channel's gap, which the barrier for electrons subtracts, is unchecked, as are the density, the permittivity and the bonds.", "properties": {}}, "caveats": ["By our own rule, a cell is partly crystallised if its cations' strongest Bragg peak is over half a perfect crystal's. Glassy ones have 0.15 to 0.4 of it, and some lie between.", "The hybrid's gaps of these glasses can miss those of real films by about 2 eV either way. Silica's is 9.9 eV against a measured 8.9 (Afanas'ev and Stesmans, 2000)."], "quench_ps": 13.8, "partly_crystallised": false, "density_g_cm3": 6.1, "optical_permittivity_zz": 4.316, "gap_ev": {"r2scan": 4.024, "hse06": 5.127, "dielectric_dependent_pbe0": 5.725, "dielectric_dependent_pbe0_with_vibrations": 5.543}, "cations": {"Ta": {"anions_around": 5.917, "median_bond_angstrom": 1.98}, "Zr": {"anions_around": 6.333, "median_bond_angstrom": 2.121}}, "largest_force_left_ev_angstrom": 0.039, "structure_from_learned_potential": {"lattice_angstrom": [[10.959, 0.0, 0.0], [0.0, 10.959, 0.0], [0.0, 0.0, 10.959]], "sites_fractional": [["Ta", 0.2293, 0.6852, 0.2493], ["O", 0.1163, 0.4864, 0.2921], ["Ta", 0.7399, 0.5538, 0.6065], ["O", 0.9049, 0.6402, 0.2542], ["O", 0.9025, 0.7186, 0.9024], ["O", 0.9864, 0.1831, 0.1997], ["Ta", 0.4369, 0.0799, 0.6112], ["Ta", 0.2759, 0.6977, 0.7198], ["Zr", 0.2235, 0.9098, 0.9647], ["Zr", 0.3396, 0.4252, 0.6368], ["Zr", 0.6574, 0.9658, 0.3867], ["Zr", 0.4362, 0.9043, 0.2179], ["Zr", 0.9644, 0.6743, 0.0707], ["O", 0.0557, 0.0378, 0.531], ["O", 0.1025, 0.6478, 0.733], ["O", 0.5207, 0.4118, 0.6075], ["O", 0.8184, 0.6692, 0.714], ["O", 0.4627, 0.3062, 0.3768], ["Ta", 0.114, 0.4784, 0.8332], ["O", 0.594, 0.5983, 0.2332], ["O", 0.1969, 0.2828, 0.1936], ["O", 0.6603, 0.7947, 0.9215], ["O", 0.3932, 0.9445, 0.0438], ["O", 0.6174, 0.6644, 0.5778], ["O", 0.1169, 0.7094, 0.3841], ["O", 0.5068, 0.2602, 0.8498], ["Zr", 0.5183, 0.643, 0.4242], ["O", 0.7547, 0.3684, 0.5908], ["O", 0.2876, 0.0513, 0.5141], ["Zr", 0.1661, 0.2107, 0.5693], ["O", 0.9596, 0.1533, 0.9738], ["O", 0.9941, 0.7995, 0.5665], ["O", 0.2416, 0.8247, 0.6114], ["O", 0.6361, 0.0664, 0.9697], ["O", 0.5501, 0.9787, 0.5291], ["Zr", 0.1377, 0.1868, 0.0476], ["O", 0.1244, 0.0023, 0.1024], ["O", 0.5189, 0.812, 0.3755], ["O", 0.033, 0.1685, 0.6986], ["O", 0.5824, 0.1943, 0.6094], ["Zr", 0.46, 0.1046, 0.9343], ["O", 0.8752, 0.9292, 0.7281], ["O", 0.1358, 0.755, 0.1191], ["O", 0.6762, 0.327, 0.167], ["Ta", 0.9686, 0.7791, 0.7493], ["O", 0.5455, 0.5706, 0.9757], ["O", 0.0635, 0.2591, 0.4266], ["Ta", 0.0144, 0.3466, 0.2882], ["O", 0.4419, 0.1842, 0.101], ["O", 0.8702, 0.5977, 0.4974], ["Zr", 0.72, 0.6308, 0.8959], ["O", 0.4333, 0.015, 0.7637], ["O", 0.1133, 0.323, 0.9196], ["O", 0.8914, 0.8575, 0.091], ["O", 0.6204, 0.8805, 0.1873], ["O", 0.6685, 0.2035, 0.3668], ["O", 0.2875, 0.5257, 0.7983], ["Zr", 0.6544, 0.3039, 0.764], ["O", 0.2513, 0.0927, 0.9296], ["O", 0.3446, 0.2307, 0.6464], ["O", 0.5096, 0.0628, 0.2898], ["O", 0.0769, 0.5636, 0.9771], ["Zr", 0.9647, 0.9911, 0.195], ["O", 0.0854, 0.8684, 0.8418], ["Zr", 0.7126, 0.9185, 0.042], ["Zr", 0.8203, 0.23, 0.0851], ["O", 0.0028, 0.8997, 0.3419], ["O", 0.3938, 0.7292, 0.1572], ["Ta", 0.9003, 0.0585, 0.6211], ["O", 0.8014, 0.0399, 0.4874], ["O", 0.355, 0.5871, 0.3543], ["Ta", 0.536, 0.2375, 0.2326], ["O", 0.2745, 0.8579, 0.312], ["Ta", 0.6206, 0.3203, 0.4856], ["Ta", 0.9255, 0.7346, 0.409], ["O", 0.8068, 0.1759, 0.7162], ["O", 0.2645, 0.3784, 0.4766], ["Zr", 0.2947, 0.4074, 0.295], ["O", 0.7889, 0.0619, 0.1691], ["O", 0.7778, 0.8164, 0.3932], ["O", 0.9089, 0.3878, 0.1335], ["O", 0.4512, 0.4004, 0.1776], ["O", 0.3195, 0.7809, 0.8595], ["O", 0.2813, 0.5427, 0.1427], ["Zr", 0.7685, 0.4973, 0.2326], ["O", 0.1592, 0.3697, 0.6846], ["O", 0.792, 0.5821, 0.0587], ["O", 0.9504, 0.4446, 0.786], ["Zr", 0.9413, 0.2654, 0.8249], ["Zr", 0.1607, 0.8967, 0.4674], ["Ta", 0.4646, 0.5685, 0.1202], ["O", 0.6807, 0.4928, 0.7715], ["O", 0.653, 0.4894, 0.4187], ["O", 0.7732, 0.2967, 0.914], ["O", 0.8675, 0.3996, 0.3549], ["O", 0.3748, 0.617, 0.5999]]}, "structure_after_r2scan": {"lattice_angstrom": [[11.032, -0.097, 0.167], [-0.097, 10.896, 0.022], [0.167, 0.022, 11.03]], "sites_fractional": [["Ta", 0.2245, 0.6722, 0.2554], ["O", 0.1223, 0.4948, 0.2918], ["Ta", 0.7489, 0.5588, 0.6154], ["O", 0.9024, 0.6412, 0.2569], ["O", 0.902, 0.7225, 0.9073], ["O", 0.9882, 0.1864, 0.2013], ["Ta", 0.4309, 0.0921, 0.615], ["Ta", 0.2688, 0.7067, 0.7197], ["Zr", 0.2283, 0.9115, 0.9695], ["Zr", 0.3244, 0.433, 0.6271], ["Zr", 0.6529, 0.9593, 0.3882], ["Zr", 0.4376, 0.8931, 0.2205], ["Zr", 0.9634, 0.6782, 0.0746], ["O", 0.0533, 0.0462, 0.5088], ["O", 0.0942, 0.6509, 0.7313], ["O", 0.4909, 0.4389, 0.5469], ["O", 0.8182, 0.6731, 0.7235], ["O", 0.4516, 0.2843, 0.3707], ["Ta", 0.1046, 0.4818, 0.8323], ["O", 0.5936, 0.6063, 0.231], ["O", 0.1963, 0.2842, 0.1955], ["O", 0.6641, 0.7932, 0.9265], ["O", 0.3923, 0.9422, 0.0498], ["O", 0.6267, 0.6575, 0.5722], ["O", 0.1131, 0.7082, 0.3941], ["O", 0.5252, 0.2576, 0.8543], ["Zr", 0.5187, 0.6295, 0.4274], ["O", 0.7379, 0.3773, 0.5894], ["O", 0.285, 0.059, 0.5186], ["Zr", 0.1632, 0.2112, 0.5625], ["O", 0.9719, 0.1491, 0.9754], ["O", 0.9822, 0.8174, 0.5682], ["O", 0.2263, 0.8347, 0.617], ["O", 0.6363, 0.0598, 0.9743], ["O", 0.5402, 0.9947, 0.5252], ["Zr", 0.1442, 0.1892, 0.0474], ["O", 0.1263, 0.0034, 0.1057], ["O", 0.5184, 0.8059, 0.383], ["O", 0.0479, 0.1421, 0.7021], ["O", 0.5726, 0.2137, 0.6157], ["Zr", 0.4668, 0.1038, 0.9374], ["O", 0.8767, 0.9352, 0.7418], ["O", 0.136, 0.7456, 0.1291], ["O", 0.6815, 0.3215, 0.1618], ["Ta", 0.97, 0.7869, 0.758], ["O", 0.5478, 0.568, 0.9761], ["O", 0.0527, 0.2677, 0.4293], ["Ta", 0.0159, 0.3519, 0.2894], ["O", 0.4384, 0.185, 0.1008], ["O", 0.8783, 0.5968, 0.5041], ["Zr", 0.7206, 0.6289, 0.9018], ["O", 0.4313, 0.0227, 0.7649], ["O", 0.1188, 0.3262, 0.9185], ["O", 0.8951, 0.8593, 0.0941], ["O", 0.6226, 0.8719, 0.1886], ["O", 0.6636, 0.2066, 0.3667], ["O", 0.2757, 0.5296, 0.7901], ["Zr", 0.6755, 0.2981, 0.7675], ["O", 0.258, 0.0935, 0.933], ["O", 0.3387, 0.2427, 0.6502], ["O", 0.5168, 0.0548, 0.28], ["O", 0.0712, 0.5668, 0.975], ["Zr", 0.9655, 0.9935, 0.1976], ["O", 0.0888, 0.8681, 0.8491], ["Zr", 0.7172, 0.9163, 0.0455], ["Zr", 0.8305, 0.2315, 0.0859], ["O", 0.0049, 0.8959, 0.3384], ["O", 0.3881, 0.7237, 0.1569], ["Ta", 0.9055, 0.0477, 0.6134], ["O", 0.7941, 0.0285, 0.494], ["O", 0.3553, 0.5824, 0.3542], ["Ta", 0.5378, 0.23, 0.2289], ["O", 0.2755, 0.851, 0.3169], ["Ta", 0.6105, 0.3261, 0.4794], ["Ta", 0.9247, 0.737, 0.4099], ["O", 0.8248, 0.1811, 0.6985], ["O", 0.2545, 0.3739, 0.472], ["Zr", 0.301, 0.3996, 0.2929], ["O", 0.7921, 0.0622, 0.1687], ["O", 0.7771, 0.8132, 0.3935], ["O", 0.9147, 0.3909, 0.1344], ["O", 0.4623, 0.4002, 0.1838], ["O", 0.3196, 0.7845, 0.8581], ["O", 0.2876, 0.5318, 0.1448], ["Zr", 0.7678, 0.495, 0.2315], ["O", 0.144, 0.3695, 0.6797], ["O", 0.7932, 0.5816, 0.0609], ["O", 0.9444, 0.436, 0.7895], ["Zr", 0.9595, 0.2512, 0.8193], ["Zr", 0.1586, 0.897, 0.4652], ["Ta", 0.4685, 0.5681, 0.1228], ["O", 0.6792, 0.4883, 0.7763], ["O", 0.6561, 0.4821, 0.3949], ["O", 0.7887, 0.2783, 0.9113], ["O", 0.8695, 0.4039, 0.354], ["O", 0.3691, 0.632, 0.5997]]}, "run_times": ["r²SCAN and HSE06 on the channel's crystal in our DFT code (8 atoms): 46 s on 16 vCPUs (Intel Xeon).", "melt, quench and vibrations of the glass with PET-MAD, 6 runs (96 atoms): 2,016 to 2,925 s each on 4 vCPUs (AMD EPYC).", "r²SCAN relaxation of the glass in our DFT code, 6 runs (96 atoms): 234 to 653 s each on 16 vCPUs (AMD EPYC, Intel Xeon).", "levels of the glass in our DFT code, once with HSE06 and twice with dielectric-dependent PBE0, 6 runs (96 atoms): 194 to 673 s each on 16 vCPUs (AMD EPYC, Intel Xeon).", "melt and quench of the insulator on the channel with PET-MAD, 10 runs (228 atoms): 960 to 3,645 s each on 16 vCPUs (AMD EPYC).", "r²SCAN relaxation of the stack in our DFT code, 10 runs (228 atoms): 246 to 506 s each on 16 vCPUs (AMD EPYC, Intel Xeon)."]}